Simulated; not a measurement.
{"material": "amorphous Mg₀.₆Ta₀.₄O₁.₆ on GaN", "family": "amorphous insulators on GaN and silicon carbide", "design": {"channel": "GaN", "host": "Mg", "guest": "Ta", "share": 0.4, "nitrogen": 0}, "what": "one cell of amorphous Mg₀.₆Ta₀.₄O₁.₆", "formula": "Mg27Ta18O72", "method": "Quenched from the melt with the learned potential PET-MAD, which also gave the vibrations, and relaxed with its cell in r²SCAN (our DFT code). The gap with vibrations is from one snapshot, so its difference from the gap at rest is noisy. A gap is at Γ. It passes over one filled level for every 20 anions, and up to as many empty ones that are spread over fewer than ten atoms. The optical permittivity is from r²SCAN in VASP.", "check_against_measurements": {"summary": "Barriers for holes were compared with 18 photoemission values from three groups, mostly of simple oxides on GaN. A change of insulator within one group's values was 0.63 eV off, against 1.03 eV for predicting no change, but among the metal oxides alone it was hardly better than predicting no change. Barriers for electrons failed the same check (1.6 eV off, no better than no change), and oxynitrides, the interface's own dipole and the other properties are unchecked.", "properties": {"barrier for holes": {"bar": "missed, with an error in a change of 0.63 eV, where 0.5 was allowed and predicting no change gives 1.03", "least_change_taken_as_resolved": "0.65 eV"}}, "failed": {"barrier for electrons": "an error in a change of 1.63 eV, against a bar of 0.50 and 1.60 for predicting no change"}}, "known_limit": "Against 12 measured cases on GaN and SiC, ten of this method's conduction edges were within about 0.8 eV, as often high as low. MgO's was about 3 eV too low, and that of an oxide of Al and Ti 1.5 eV too high. So a change in the barrier for electrons between insulators was no better than predicting none.", "caveats": ["By our own rule, a cell is partly crystallised if its cations' strongest Bragg peak is over half a perfect crystal's. Glassy ones have 0.15 to 0.4 of it, and some lie between.", "The hybrid's gaps of these glasses can miss those of real films by about 2 eV either way. Silica's is 9.9 eV against a measured 8.9 (Afanas'ev and Stesmans, 2000), and MgO's barriers on GaN are 2.3 eV for holes and 0.1 for electrons, against a measured 1.2 and 2.8 (Supardan and colleagues, 2019)."], "quench_ps": 13.8, "partly_crystallised": false, "density_g_cm3": 5.391, "optical_permittivity_zz": 3.169, "gap_ev": {"r2scan": 4.47, "hse06": 5.308, "dielectric_dependent_pbe0": 6.7, "dielectric_dependent_pbe0_with_vibrations": 6.597}, "cations": {"Mg": {"anions_around": 4.889, "median_bond_angstrom": 2.039}, "Ta": {"anions_around": 5.222, "median_bond_angstrom": 1.941}}, "largest_force_left_ev_angstrom": 0.012, "structure_from_learned_potential": {"lattice_angstrom": [[11.576, 0.0, 0.0], [0.0, 11.576, 0.0], [0.0, 0.0, 11.576]], "sites_fractional": [["O", 0.9008, 0.4194, 0.3539], ["O", 0.1891, 0.3857, 0.9487], ["O", 0.1309, 0.6297, 0.84], ["O", 0.3562, 0.8573, 0.8048], ["Mg", 0.8655, 0.8873, 0.0003], ["Mg", 0.5786, 0.0393, 0.6176], ["Mg", 0.6302, 0.2376, 0.0762], ["Mg", 0.4871, 0.8569, 0.4023], ["O", 0.6785, 0.3457, 0.2345], ["O", 0.7578, 0.7629, 0.0924], ["O", 0.3646, 0.0059, 0.0898], ["Mg", 0.6655, 0.3673, 0.602], ["Ta", 0.3434, 0.8244, 0.6224], ["O", 0.7774, 0.6077, 0.9338], ["Mg", 0.2451, 0.9331, 0.3593], ["Ta", 0.1672, 0.7195, 0.1184], ["Mg", 0.3784, 0.6945, 0.8576], ["O", 0.2899, 0.7144, 0.0144], ["O", 0.5743, 0.6429, 0.0808], ["Mg", 0.211, 0.4521, 0.5213], ["O", 0.5229, 0.8491, 0.9695], ["Mg", 0.8054, 0.5698, 0.3897], ["O", 0.8366, 0.7661, 0.4522], ["Mg", 0.4957, 0.5358, 0.7236], ["O", 0.281, 0.2883, 0.5162], ["O", 0.8561, 0.2232, 0.7316], ["Mg", 0.5379, 0.2202, 0.8142], ["Ta", 0.4627, 0.1485, 0.2726], ["O", 0.8425, 0.4959, 0.1539], ["O", 0.6841, 0.4975, 0.4801], ["O", 0.0193, 0.1883, 0.9188], ["O", 0.1836, 0.8512, 0.6464], ["O", 0.4898, 0.0609, 0.8672], ["Mg", 0.0184, 0.9075, 0.2251], ["O", 0.6534, 0.4353, 0.7636], ["O", 0.4086, 0.009, 0.3311], ["O", 0.9629, 0.7689, 0.637], ["O", 0.5147, 0.2258, 0.4046], ["O", 0.7639, 0.2587, 0.5226], ["Mg", 0.7938, 0.1175, 0.6149], ["Ta", 0.2046, 0.4902, 0.8223], ["Ta", 0.3978, 0.9532, 0.932], ["O", 0.6891, 0.6275, 0.2847], ["Ta", 0.0094, 0.7306, 0.4836], ["O", 0.5558, 0.6538, 0.8372], ["O", 0.4665, 0.923, 0.5825], ["O", 0.8415, 0.1983, 0.3053], ["O", 0.6809, 0.1949, 0.905], ["Ta", 0.6399, 0.7599, 0.2157], ["O", 0.2519, 0.6568, 0.2399], ["Ta", 0.8357, 0.3302, 0.2029], ["Mg", 0.0817, 0.9777, 0.5741], ["Ta", 0.5265, 0.5409, 0.4416], ["O", 0.7377, 0.9888, 0.0489], ["O", 0.7116, 0.0022, 0.7147], ["O", 0.2119, 0.0474, 0.489], ["O", 0.969, 0.6251, 0.3494], ["O", 0.35, 0.4565, 0.1137], ["Ta", 0.2009, 0.0425, 0.1116], ["Mg", 0.8913, 0.6424, 0.0832], ["O", 0.8777, 0.0337, 0.8748], ["Ta", 0.3429, 0.3194, 0.0299], ["O", 0.0005, 0.7804, 0.1036], ["Mg", 0.075, 0.295, 0.0291], ["O", 0.8188, 0.2242, 0.0785], ["O", 0.3845, 0.6785, 0.6678], ["O", 0.0723, 0.8575, 0.4062], ["O", 0.5497, 0.2052, 0.6512], ["Ta", 0.8026, 0.927, 0.4261], ["O", 0.4801, 0.7707, 0.2357], ["O", 0.2204, 0.2039, 0.0706], ["O", 0.3592, 0.5271, 0.8301], ["Mg", 0.6326, 0.498, 0.172], ["Mg", 0.2704, 0.6591, 0.4086], ["O", 0.6192, 0.123, 0.227], ["O", 0.3186, 0.2485, 0.2912], ["Mg", 0.4428, 0.2825, 0.5513], ["O", 0.0771, 0.0537, 0.7236], ["O", 0.1329, 0.6286, 0.5094], ["O", 0.4942, 0.508, 0.2794], ["O", 0.0436, 0.0132, 0.0727], ["O", 0.015, 0.3452, 0.1748], ["Mg", 0.6795, 0.0039, 0.8891], ["Mg", 0.7828, 0.0724, 0.1809], ["Ta", 0.7322, 0.456, 0.9025], ["Mg", 0.0841, 0.7636, 0.7551], ["Mg", 0.8483, 0.8942, 0.736], ["Mg", 0.4122, 0.6288, 0.1533], ["O", 0.75, 0.8289, 0.8679], ["O", 0.169, 0.4332, 0.6816], ["O", 0.1619, 0.4489, 0.3407], ["Ta", 0.6443, 0.731, 0.9455], ["Mg", 0.905, 0.2784, 0.4449], ["O", 0.069, 0.5756, 0.1242], ["O", 0.9027, 0.9866, 0.548], ["Mg", 0.6834, 0.1979, 0.3857], ["O", 0.4586, 0.232, 0.1139], ["O", 0.004, 0.8674, 0.8626], ["O", 0.3195, 0.8108, 0.4537], ["O", 0.4185, 0.3077, 0.8937], ["O", 0.5258, 0.6939, 0.4663], ["Mg", 0.3355, 0.4266, 0.2904], ["Ta", 0.8497, 0.2007, 0.8836], ["O", 0.2199, 0.001, 0.93], ["O", 0.5021, 0.4402, 0.5828], ["O", 0.6348, 0.4082, 0.0186], ["Ta", 0.0309, 0.4881, 0.2626], ["O", 0.6912, 0.0389, 0.4768], ["O", 0.8727, 0.9643, 0.2863], ["Ta", 0.0569, 0.0253, 0.8738], ["Ta", 0.205, 0.1888, 0.413], ["O", 0.8697, 0.3744, 0.9104], ["O", 0.3504, 0.5173, 0.4422], ["O", 0.1708, 0.0748, 0.2694], ["O", 0.0612, 0.2389, 0.4425], ["O", 0.6598, 0.8691, 0.336], ["O", 0.1901, 0.8731, 0.1881]]}, "structure_after_r2scan": {"lattice_angstrom": [[11.51, 0.073, 0.494], [0.073, 11.658, 0.093], [0.494, 0.093, 11.649]], "sites_fractional": [["O", 0.8848, 0.4258, 0.3381], ["O", 0.192, 0.3826, 0.9626], ["O", 0.1109, 0.623, 0.8535], ["O", 0.359, 0.8571, 0.798], ["Mg", 0.8569, 0.8729, 0.985], ["Mg", 0.5637, 0.0446, 0.6171], ["Mg", 0.6324, 0.2512, 0.0772], ["Mg", 0.4935, 0.8588, 0.3952], ["O", 0.6751, 0.3568, 0.2249], ["O", 0.7789, 0.7338, 0.0414], ["O", 0.3705, 0.995, 0.0794], ["Mg", 0.6489, 0.363, 0.5907], ["Ta", 0.3431, 0.8214, 0.6215], ["O", 0.7623, 0.6037, 0.8622], ["Mg", 0.2471, 0.9353, 0.3644], ["Ta", 0.1752, 0.7219, 0.1345], ["Mg", 0.3721, 0.6958, 0.8551], ["O", 0.2876, 0.7276, 0.0118], ["O", 0.5838, 0.6634, 0.0727], ["Mg", 0.2043, 0.4495, 0.5305], ["O", 0.5388, 0.8652, 0.9444], ["Mg", 0.7981, 0.5977, 0.3904], ["O", 0.8325, 0.7598, 0.4682], ["Mg", 0.4866, 0.5323, 0.725], ["O", 0.2675, 0.2826, 0.5241], ["O", 0.8644, 0.1853, 0.7302], ["Mg", 0.5462, 0.2295, 0.81], ["Ta", 0.465, 0.1577, 0.2763], ["O", 0.8423, 0.4879, 0.1159], ["O", 0.6772, 0.5005, 0.4664], ["O", 0.0207, 0.1866, 0.917], ["O", 0.1812, 0.842, 0.6554], ["O", 0.4826, 0.0685, 0.8468], ["Mg", 0.0233, 0.9108, 0.2317], ["O", 0.6352, 0.4116, 0.7564], ["O", 0.4102, 0.0172, 0.3314], ["O", 0.9576, 0.7678, 0.6504], ["O", 0.5116, 0.2326, 0.4067], ["O", 0.7595, 0.2564, 0.5212], ["Mg", 0.7905, 0.115, 0.6079], ["Ta", 0.1944, 0.4889, 0.8345], ["Ta", 0.3988, 0.9541, 0.9185], ["O", 0.7434, 0.6577, 0.2471], ["Ta", 0.0053, 0.7232, 0.4945], ["O", 0.5447, 0.6542, 0.8324], ["O", 0.4648, 0.9242, 0.5734], ["O", 0.8371, 0.2038, 0.2963], ["O", 0.6779, 0.1802, 0.9111], ["Ta", 0.6665, 0.7917, 0.1878], ["O", 0.2675, 0.661, 0.2479], ["Ta", 0.8342, 0.3384, 0.1901], ["Mg", 0.0742, 0.9649, 0.5856], ["Ta", 0.5203, 0.5436, 0.4391], ["O", 0.7374, 0.9288, 0.1187], ["O", 0.6967, 0.0018, 0.7029], ["O", 0.1994, 0.046, 0.4941], ["O", 0.9751, 0.615, 0.3657], ["O", 0.3547, 0.4577, 0.1202], ["Ta", 0.2109, 0.0422, 0.1183], ["Mg", 0.8977, 0.6468, 0.1188], ["O", 0.872, 0.0309, 0.9215], ["Ta", 0.3465, 0.3255, 0.036], ["O", 0.0106, 0.7749, 0.1385], ["Mg", 0.0818, 0.2749, 0.0347], ["O", 0.8191, 0.224, 0.0735], ["O", 0.3829, 0.6757, 0.6651], ["O", 0.0755, 0.8477, 0.4182], ["O", 0.5409, 0.2106, 0.6467], ["Ta", 0.7949, 0.9225, 0.4285], ["O", 0.5045, 0.7952, 0.2292], ["O", 0.2301, 0.2013, 0.0766], ["O", 0.3467, 0.5319, 0.8352], ["Mg", 0.655, 0.5177, 0.1591], ["Mg", 0.2677, 0.6619, 0.4166], ["O", 0.6243, 0.1301, 0.2233], ["O", 0.3186, 0.2553, 0.299], ["Mg", 0.4284, 0.2845, 0.5568], ["O", 0.0669, 0.0319, 0.738], ["O", 0.128, 0.6218, 0.5207], ["O", 0.5086, 0.5302, 0.2744], ["O", 0.0517, 0.0213, 0.0897], ["O", 0.0204, 0.3449, 0.1763], ["Mg", 0.6591, 0.9994, 0.8675], ["Mg", 0.7915, 0.0752, 0.1848], ["Ta", 0.7229, 0.4512, 0.8774], ["Mg", 0.071, 0.76, 0.7703], ["Mg", 0.8241, 0.8823, 0.697], ["Mg", 0.4333, 0.652, 0.1706], ["O", 0.7516, 0.8419, 0.852], ["O", 0.172, 0.4319, 0.6952], ["O", 0.1628, 0.4403, 0.3526], ["Ta", 0.6508, 0.7245, 0.9232], ["Mg", 0.8964, 0.2818, 0.4271], ["O", 0.0835, 0.5739, 0.1435], ["O", 0.893, 0.9735, 0.5524], ["Mg", 0.6811, 0.1963, 0.387], ["O", 0.4605, 0.2335, 0.1164], ["O", 0.0154, 0.8601, 0.8986], ["O", 0.3218, 0.8115, 0.4538], ["O", 0.4299, 0.3197, 0.8988], ["O", 0.5252, 0.6947, 0.46], ["Mg", 0.3382, 0.4335, 0.2906], ["Ta", 0.8528, 0.1942, 0.8832], ["O", 0.2233, 0.0072, 0.932], ["O", 0.4898, 0.4415, 0.5825], ["O", 0.6339, 0.4197, 0.0118], ["Ta", 0.0391, 0.4781, 0.2722], ["O", 0.688, 0.0415, 0.4736], ["O", 0.8798, 0.973, 0.2982], ["Ta", 0.0582, 0.0171, 0.8912], ["Ta", 0.1982, 0.189, 0.4197], ["O", 0.8589, 0.3659, 0.8783], ["O", 0.3464, 0.5159, 0.441], ["O", 0.1801, 0.0784, 0.2763], ["O", 0.0505, 0.2408, 0.4441], ["O", 0.6715, 0.862, 0.3413], ["O", 0.1966, 0.8757, 0.1985]]}, "run_times": ["r²SCAN and HSE06 on the channel's crystal in our DFT code (4 atoms): 11 s on 16 vCPUs (Intel Xeon).", "melt, quench and vibrations of the glass with PET-MAD, 6 runs (117 atoms): 2,294 to 2,632 s each on 4 vCPUs (AMD EPYC).", "r²SCAN relaxation of the glass in our DFT code, 6 runs (117 atoms): 145 to 915 s each on 16 vCPUs (AMD EPYC, Intel Xeon).", "levels of the glass in our DFT code, once with HSE06 and twice with dielectric-dependent PBE0, 6 runs (117 atoms): 263 to 670 s each on 16 vCPUs (AMD EPYC, Intel Xeon).", "melt and quench of the insulator on the channel with PET-MAD, 10 runs (294 atoms): 1,460 to 2,778 s each on 16 vCPUs (AMD EPYC).", "r²SCAN relaxation of the stack in our DFT code, 10 runs (384 atoms): 321 to 833 s each on 16 vCPUs (AMD EPYC, Intel Xeon)."]}